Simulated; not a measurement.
{"formula": "C9H15N5O3", "space_group": "P-1", "property": "refractive index and optical absorption", "method": {"name": "r²SCAN+rVV10 by independent particles, moved to HSE06's gap, without excitons, local fields, phonons or spin–orbit coupling", "program": "dft", "known_error": "In our tests on three crystals of molecules or rare-gas atoms the refractive index was 6 to 9% too high, partly because their relaxed cells are denser than the measured ones."}, "notes": ["Local fields, which are strong in a molecule or a molecular ion, would lower the index most along its bonds, and can halve the birefringence, though they hardly changed a carbonate's.", "The onsets rest on HSE06's gap, which is too narrow in such crystals, and leave out excitons, which lower a real edge and so take back much of that error, or reverse it. In our two tests, that gap lay 0.3 and 0.4 eV above the measured edge of absorption.", "Coordinates of k are in the reciprocal axes of the conventional cell."], "caution": "The crystal's structure or ground state is in some doubt; see the notes after the results.", "structure": {"cell": {"a": 7.771, "b": 8.379, "c": 8.881, "alpha": 75.24, "beta": 84.49, "gamma": 65.04}, "sites": [["C", "2i", 0.0653, 0.2533, 0.274], ["C", "2i", 0.1425, 0.8295, 0.158], ["C", "2i", 0.1756, 0.543, 0.1263], ["C", "2i", 0.186, 0.7007, 0.3181], ["C", "2i", 0.2081, 0.3945, 0.4128], ["C", "2i", 0.2273, 0.7012, 0.0496], ["C", "2i", 0.2582, 0.0801, 0.5074], ["C", "2i", 0.3205, 0.2566, 0.6646], ["C", "2i", 0.3339, 0.0852, 0.6485], ["H", "2i", -0.0112, 0.904, 0.1389], ["H", "2i", 0.0035, 0.1567, 0.3231], ["H", "2i", 0.048, 0.6119, 0.756], ["H", "2i", 0.0359, 0.5691, 0.0851], ["H", "2i", 0.0907, 0.7534, 0.4088], ["H", "2i", 0.1476, 0.2166, 0.1719], ["H", "2i", 0.1728, 0.7611, 0.9306], ["H", "2i", 0.2049, 0.9269, 0.144], ["H", "2i", 0.2795, 0.4135, 0.1065], ["H", "2i", 0.3311, 0.6617, 0.3551], ["H", "2i", 0.3542, 0.627, 0.6175], ["H", "2i", 0.3811, 0.6553, 0.0453], ["H", "2i", 0.3734, 0.3924, 0.7989], ["H", "2i", 0.3996, 0.7202, 0.7269], ["H", "2i", 0.4256, 0.159, 0.8837], ["O", "2i", 0.2494, 0.9464, 0.4829], ["O", "2i", 0.3989, 0.6041, 0.7218], ["O", "2i", 0.4827, 0.9163, 0.8769], ["N", "2i", 0.1686, 0.5401, 0.2941], ["N", "2i", 0.1852, 0.2454, 0.3956], ["N", "2i", 0.2645, 0.4033, 0.546], ["N", "2i", 0.3664, 0.2733, 0.7981], ["N", "2i", 0.4124, 0.9245, 0.7508]], "relaxed_in": "r²SCAN+rVV10", "starting_structure": "a measured one from the Crystallography Open Database"}, "values": {"refractive_index_at_long_wavelengths": 1.76, "electronic_permittivity": 3.11, "refractive_index_at_589_nm": 1.82, "refractive_index_at_589_nm_by_polarisation": {"at 31° from a": 1.53, "at 22° from b": 1.8, "at 43° from c": 2.09}, "birefringence_at_long_wavelengths": 0.459, "birefringence_at_589_nm": 0.553, "abbe_number": 17, "onset_of_direct_absorption_at_1_per_μm_eV": 3.96, "onset_above_band_gap_eV": 0.92, "onset_of_direct_absorption_at_10_per_μm_eV": 4.05, "direct_absorption_at_589_nm_per_μm": 0, "efficiency_of_an_ideal_solar_cell_0.5_μm_thick_by_direct_absorption_percent": 1.0}, "ground_state": {"method": "r²SCAN+rVV10", "program": "dft", "energy_above_hull_meV_per_atom": 216, "magnetic_order": "none"}, "notes_on_the_results": {"notes": ["Every transition is moved up by 1.32 eV, which makes the least direct gap 3.05 eV, as in HSE06. That is also its band gap, to within 0.02 eV.", "The transition across r²SCAN+rVV10's least direct gap, at the zone-boundary point k = (0, 0.5, 0.5), is forbidden or nearly so: its Kane energy 2|p|²/m is under 0.01 eV. The first transition at that point whose mean Kane energy is 1 eV or more lies 1.10 eV higher.", "Direct absorption that is under 1 per μm, but can still matter in a thick piece, begins at the least direct gap of 3.05 eV.", "Some polarisation reaches 1 per μm at 3.30 eV, and each has done so by 4.23 eV. But they don't all reach it at once until 4.56 eV.", "Up to 10 eV, the mean ε₂, smoothed by 0.1 eV, has 5 peaks, of which the lowest in energy and the most prominent are 7.0 at 4.3 eV, 3.0 at 6.8 eV, 2.0 at 7.4 eV and 0.75 at 8.1 eV.", "Sunlight (AM1.5G) offers 1.6 mA/cm² above the band gap of 3.04 eV, of which a film 500 nm thick on a mirror, with no reflection at its front, absorbs 0.4. With only the radiative loss of a perfect absorber with that gap, a film's efficiency would be 1.0%.", "The remaining notes are on the crystal's structure and ground state.", "In our tests on crystals of molecules, so narrow a gap in r²SCAN+rVV10 was typically 25 to 40% narrower than HSE06's, which may itself be too narrow."]}, "run_times": {"this_property": ["HSE06 single point with band energies (64 atoms, 3×3×3 k-mesh, bands at 7 k-points): 27 s on 32 vCPUs (AMD EPYC).", "r²SCAN+rVV10 single point with independent-particle optics (64 atoms, 48 k-points, 230 bands, k·p interpolation between the k-points): 46 s on 16 vCPUs (AMD EPYC).", "r²SCAN+rVV10 single point with independent-particle optics (64 atoms, 48 k-points, 1 k-point for the optics, 79 empty bands): 40 s on 16 vCPUs (AMD EPYC).", "Together these used 37 vCPU-minutes."]}}